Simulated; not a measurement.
{"material": "amorphous In₆₆Ga₃₄ oxide", "nominal_atomic_percent": {"Ga": 13.6, "In": 26.4, "O": 60.0}, "how_its_cells_were_made": "The learned potential PET-MAD-S 1.6 cooled 6 melts of about 100 atoms (starting temperature 3200 to 3500 K) at 70 to 78 K/ps, with its pressure corrected to DFT's, to 45% of their starting temperature, and then to 300 K in a few ps. VASP, in r²SCAN+rVV10 without spin, then relaxed each glass's atoms and volume at 0 K. Springs kept the hot anions from pairing. So fast a quench leaves more disorder than a real glass has, and the composition may really crystallise or unmix.", "cell": "Number 3 of 6. One cell's values scatter about the glass's.", "atoms_in_the_cell": {"Ga": 14, "In": 26, "O": 60}, "structure": {"method": "A learned potential's quench, last relaxed in r²SCAN+rVV10 by our DFT code.", "cubic_cell_side_angstrom": 10.865, "positions_angstrom": {"Ga": [[3.28, 1.8, 10.31], [10.25, 10.13, 7.29], [10.22, 10.4, 4.47], [0.63, 7.79, 1.08], [1.45, 7.6, 8.74], [7.13, 9.97, 7.63], [3.54, 8.84, 0.04], [0.55, 4.99, 3.0], [5.31, 3.06, 4.79], [4.02, 4.55, 7.49], [2.37, 4.38, 5.32], [8.66, 4.83, 0.94], [9.19, 7.28, 3.2], [6.39, 9.55, 10.42]], "In": [[8.79, 9.89, 1.77], [7.56, 1.83, 10.48], [6.08, 3.75, 1.9], [2.63, 10.53, 8.11], [2.46, 1.11, 4.96], [5.55, 6.3, 4.79], [8.46, 4.45, 4.49], [4.42, 7.96, 7.55], [4.89, 0.67, 2.04], [5.44, 1.5, 7.47], [8.62, 2.02, 7.43], [0.59, 7.22, 5.93], [6.47, 4.88, 9.09], [0.88, 2.45, 7.91], [6.38, 6.95, 1.46], [1.46, 4.78, 10.85], [10.16, 2.1, 2.39], [3.33, 6.92, 2.62], [2.73, 3.13, 2.11], [9.75, 4.83, 8.56], [4.91, 9.67, 4.82], [7.41, 0.94, 4.68], [1.71, 10.4, 2.26], [9.04, 7.58, 9.64], [0.22, 10.67, 10.2], [8.04, 7.15, 6.54]], "O": [[9.47, 6.75, 5.02], [6.33, 10.66, 6.16], [10.04, 9.01, 3.21], [4.85, 6.02, 8.2], [7.21, 0.8, 8.52], [7.64, 8.19, 2.62], [8.91, 0.62, 3.29], [10.06, 0.75, 8.5], [10.19, 3.76, 3.79], [5.17, 3.42, 8.33], [6.16, 10.71, 3.44], [4.33, 4.63, 5.49], [4.56, 2.73, 3.03], [1.86, 9.57, 0.33], [6.77, 5.06, 0.33], [0.51, 3.86, 9.35], [10.04, 3.46, 6.94], [8.69, 8.95, 7.75], [2.34, 3.94, 7.1], [2.95, 1.17, 1.24], [4.19, 0.84, 9.0], [5.31, 5.63, 2.78], [6.97, 2.44, 6.15], [3.17, 8.62, 9.12], [3.2, 3.57, 10.86], [5.9, 9.17, 8.69], [9.2, 0.31, 5.95], [7.74, 10.69, 0.18], [10.6, 0.38, 1.23], [1.5, 0.86, 6.74], [7.15, 5.38, 5.7], [1.43, 6.85, 10.49], [7.99, 6.14, 8.36], [2.08, 3.04, 4.15], [10.6, 6.83, 8.05], [0.63, 3.52, 1.58], [4.33, 1.81, 5.72], [10.58, 6.47, 2.18], [3.42, 10.69, 3.57], [0.11, 9.25, 5.8], [3.7, 9.68, 6.54], [0.72, 0.63, 3.77], [4.21, 7.76, 4.25], [2.27, 5.26, 2.09], [0.71, 9.4, 8.52], [8.17, 5.56, 2.6], [6.93, 3.12, 3.76], [1.75, 8.26, 2.49], [5.77, 2.09, 0.65], [8.07, 3.38, 9.1], [10.09, 8.73, 0.21], [1.69, 1.19, 9.5], [1.36, 5.74, 4.62], [2.31, 7.06, 7.16], [6.13, 7.92, 6.11], [9.62, 5.69, 10.56], [4.91, 10.01, 0.52], [8.56, 2.99, 1.17], [4.35, 7.4, 0.86], [7.25, 7.94, 10.7]]}}, "density": {"method": "The volume that VASP's r²SCAN+rVV10 gave after the learned potential's quench.", "known_error": "It was 4% from the measured density (root mean square) in 45 oxide glasses and dense films.", "g_per_cm3": 6.37}, "thermal_conductivity": {"method": "Calculated by the harmonic theory of Allen and Feldman, in r²SCAN+rVV10 without spin, by our plane-wave PAW DFT code. That relaxed the cell's atoms again at its volume, to 0.003 eV/Å, and found its force constants by perturbation theory, at 500 eV and Γ. They were interpolated to 4×4×4 wavevectors, with the long-ranged forces of the Born charges. A mode's diffusivity sums its couplings to the others by the heat flux, and we gave that sum's delta function a Gaussian's standard deviation of 1 meV, which is four spacings of the lower half of the modes. The modes have Bose–Einstein statistics, and the structure is frozen at every temperature. Anharmonicity, the long free paths of sound waves, any electrons' heat and a film's interfaces are left out.", "known_error": "It usually reads low, and it failed its check on films. For about 55 bulk oxide glasses at room temperature, it gave a median 0.8 of the measured value, and 0.65 to 1.1 for eight in ten. About a quarter of those were measured as diffusivities, which we multiplied by our own heat capacities. For 19 oxide and nitride films the median was 0.8 too, but that range was 0.5 to 1.6, and it predicted the changes between one laboratory's films no better than assuming none. In–Zn and In–Ga–Zn oxides read 0.45 to 0.75, and no oxide of Hf or Zr could be checked. Other temperatures are nearly unchecked, and the cold values can be much lower still, as Si₃N₄'s was at 100 K.", "at_300_k_w_per_m_k": 0.779, "along_x_y_and_z_at_300_k_w_per_m_k": [0.739, 0.808, 0.79], "by_temperature_w_per_m_k": {"100 K": 0.434, "150 K": 0.57, "200 K": 0.666, "250 K": 0.732, "300 K": 0.779, "400 K": 0.835, "500 K": 0.866, "600 K": 0.884}}, "dielectric_response": {"method": "Perturbation theory in r²SCAN+rVV10 by our DFT code, on a shifted 2×2×2 mesh, with the ions' part from the harmonic modes at Γ. One soft mode can dominate that part in a cell.", "known_error": "These weren't themselves checked against measurements. In 356 oxide cells both constants were a median 2% above those of a method in VASP, whose static constant erred by about 25% against measured oxides. That one was 1.6 to 1.8 times too high for five of nine films with much La or Zr, and only 0.4 to 0.6 of the four highest measured constants, those of Nb₂O₅, SrTa₂O₆, LaLuO₃ and a bismuth borate.", "electronic_dielectric_constant": 4.17, "static_dielectric_constant": 12.8, "mean_born_charges_e": {"Ga": 2.94, "In": 3.25, "O": -2.09}}, "run_times": ["r²SCAN+rVV10 relaxation, perturbation theory with a field and Allen–Feldman sums in our DFT code (100 atoms): 665 s on 16 vCPUs (AMD EPYC)."]}